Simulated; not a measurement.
{"formula": "Zr2TaRu3", "space_group": "Cmmm", "property": "electric field gradients and quadrupole couplings", "method": {"name": "r²SCAN", "program": "dft", "known_error": "In our tests on 74 crystals, 83 quadrupole couplings of various elements lay typically 10% from the measured ones, and within 25% four times in five, though small ones can be far off."}, "notes": ["The gradients are for atoms at rest. Vzz is the tensor's principal value of largest size. A coupling is the size of eQVzz/h, for the isotope's tabulated quadrupole moment Q (Stone, IAEA, INDC(NDS)-0833, 2021). A site's number counts its element's sites in the structure's order.", "Spin–orbit coupling is left out, which can move the gradients at and beside Ta. In our tests it moved some heavy elements' by next to nothing, and Bi's in Bi₂Se₃ by over half."], "caution": "Some of these results are doubtful; see the notes after them.", "values": {"sites": {"Zr": {"Vzz_1e21_V_per_m2": -1.0, "asymmetry": 0.44, "isotope": "91Zr", "quadrupole_coupling_size_MHz": 4.24, "highest_NQR_line_MHz": 1.23}, "Ta": {"Vzz_1e21_V_per_m2": 2.96, "asymmetry": 0.89, "isotope": "181Ta", "quadrupole_coupling_size_MHz": 227, "highest_NQR_line_MHz": 44.5}, "Ru1": {"Vzz_1e21_V_per_m2": -3.25, "asymmetry": 0.29, "Vzz_axis": "along a", "isotope": "101Ru", "quadrupole_coupling_size_MHz": 36.1, "highest_NQR_line_MHz": 10.7}, "Ru2": {"Vzz_1e21_V_per_m2": 1.26, "asymmetry": 0.11, "Vzz_axis": "along a", "isotope": "101Ru", "quadrupole_coupling_size_MHz": 14.0, "highest_NQR_line_MHz": 4.18}}}, "structure": {"cell": {"a": 4.566, "b": 13.666, "c": 3.212}, "sites": [["Zr", "4i", 0, 0.3348, 0], ["Ta", "2a", 0, 0, 0], ["Ru", "2c", 0.5, 0, 0.5], ["Ru", "4j", 0, 0.161, 0.5]], "relaxed_in": "r²SCAN", "starting_structure": "a calculated one from the Alexandria database"}, "ground_state": {"method": "r²SCAN", "program": "dft", "energy_above_hull_meV_per_atom": 30, "magnetic_order": "none"}, "notes_on_the_results": {"notes": ["By Löwdin's projections, Ru1's d orbitals hold 7.39 electrons, and dxy + dx²−y² − (dxz + dyz)/2 − dz² is +0.05, with z along the axis of Vzz; Ru2's d orbitals hold 7.41 electrons, and dxy + dx²−y² − (dxz + dyz)/2 − dz² is −0.04, with z along the axis of Vzz. These counts move charge from anions to cations, so they compare only between sites with like neighbours, and to about 0.03 electron. A positive imbalance makes Vzz more positive, but uneven p orbitals, which aren't counted, often outweigh it.", "At Zr and Ta, a coarser mesh of k-points may change the gradient by up to a quarter, or by 0.04 × 10²¹ V/m² where it is small.", "Where the asymmetry is near 1, Vzz's sign and axis say little."]}, "run_times": {"this_property": ["r²SCAN single point with electric field gradients (6 atoms, 3,900 k-points): 17 s on 16 vCPUs (AMD EPYC).", "r²SCAN single point with electric field gradients (6 atoms, 1,920 k-points): 33 s on 4 vCPUs (AMD EPYC).", "r²SCAN single point (6 atoms, 864 k-points): 21 s on 4 vCPUs (AMD EPYC).", "Together these used 8.1 vCPU-minutes."]}}